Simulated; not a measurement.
{"formula": "TaPtSi", "space_group": "P-62m", "property": "Bader charges", "method": {"name": "r²SCAN, with Bader's analysis of the density", "program": "our DFT code", "known_error": "In our tests on over 100 crystals, our DFT code's and VASP's mean charges of an element differed by 0.01 e in the median, and by about 0.3 e at most, in perchlorates, where our DFT code's match a calculation with all the electrons."}, "notes": ["Sites are numbered by element in the order of the structure's list, and are given only where an element's atoms differ by 0.05 e or more.", "A Bader charge is not an oxidation state: in a salt it's usually smaller, and in an alloy it also counts how the atoms share the space.", "Our own script averages the atoms' charges, and gives any maximum of the density on a bond between two like atoms of a non-metal or metalloid to those atoms.", "Electrons between the atoms, as in an electride, count as an atom's unless the density has a maximum there.", "The values leave out spin–orbit coupling."], "caution": "The crystal's structure or ground state is in some doubt; see the notes after the results.", "structure": {"cell": {"a": 6.384, "c": 3.859}, "sites": [["Ta", "3f", 0.4073, 0, 0], ["Pt", "3g", 0.7349, 0, 0.5], ["Si", "1a", 0, 0, 0], ["Si", "2d", "1/3", "2/3", 0.5]], "relaxed_in": "r²SCAN", "starting_structure": "a calculated one from the Open Quantum Materials Database"}, "values": {"mean_charges_e": {"Ta": 1.35, "Pt": -1.66, "Si": 0.31}, "charges_of_unlike_sites_e": {"Si1": 0.22, "Si2": 0.35}, "mean_basin_volumes_Å3": {"Ta": 13.8, "Pt": 19.9, "Si": 11.6}}, "ground_state": {"method": "r²SCAN", "program": "our DFT code", "energy_above_hull_meV_per_atom": 50, "magnetic_order": "none"}, "notes_on_the_results": {"notes": ["The remaining notes are on the crystal's structure and ground state.", "The crystal lies 50 meV per atom above another structure of this formula, one from the Materials Project in space group Pnma."]}, "run_times": {"this_property": ["Our DFT code, r²SCAN single point with Bader charges (9 atoms, 832 k-points): 72 s on 4 vCPUs (Intel Xeon)."]}}